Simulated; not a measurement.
{"formula": "Zr2V3Ru", "space_group": "R-3m", "property": "orbital make-up of the electronic states", "method": {"name": "r²SCAN, with Löwdin's projections of the states", "program": "our DFT code", "known_error": "In our tests on 61 crystals, our DFT code and VASP agreed within 0.05 eV on a centre and 1 point on a share nine times in ten, but another choice of orbitals often changes a share by 10 to 60% of itself, and typically moves a centre by 0.1 eV, or by 0.3 for an early metal's d and 0.7 for a metal's p."}, "notes": ["Our DFT code projects the states on free atoms' orbitals, made orthogonal by Löwdin's method, and our own script averages over energy, so counts and shares are approximate.", "A shell's centre is the mean energy of the middle 80% of its filled states, over all its element's atoms, and its marks are the means around their 10% and 90% points. Its count includes its share of the bonds, so a formally empty shell has one too.", "Energies are from the Fermi level, and states are counted down to −12 eV, or −17 for Zr 4d and V 3d. A shell may have gaps between its marks, so its centre is a mean and needn't be a level. Weight in a distant band can pull a mark far out, and the centre too.", "Densities of states are of both spins, and are converged to about 5%, except beside narrow peaks and in dips. Those at the Fermi level are averaged over about 0.1 eV, so beside a steep edge they take in its tail.", "The rest of the states lies in shells that aren't named, such as most elements' outer s, or in no orbital, as between the atoms. Most metals' empty p shells aren't projected on, so their neighbours' counts and shares take in part of that weight."], "caution": "The crystal's structure or ground state is in some doubt; see the notes after the results.", "values": {"filled_shells": {"Zr 4d": {"electrons_per_atom": 3.1, "centre_eV": -1.48, "lower_mark_eV": -3.5, "upper_mark_eV": -0.3}, "V 3d": {"electrons_per_atom": 3.9, "centre_eV": -1.31, "lower_mark_eV": -3.2, "upper_mark_eV": -0.3}, "Ru 4d": {"electrons_per_atom": 7.3, "centre_eV": -2.79, "lower_mark_eV": -3.8, "upper_mark_eV": -1.5}}, "states_at_the_fermi_level_per_eV_per_atom": 0.91, "mean_states_per_eV_per_atom_in_ranges_from_the_fermi_level": {"−1.5 to 0 eV": 1.51, "−0.3 to 0 eV": 1.27, "0 to 0.3 eV": 0.62, "0 to 1.5 eV": 1.03}, "shares_at_the_fermi_level_percent": {"V 3d": 53, "Zr 4d": 25, "Ru 4d": 3, "the rest": 19}, "states_at_the_fermi_level_per_eV_per_atom_of_its_element": {"Zr 4d": 0.68, "V 3d": 0.96, "Ru 4d": 0.18}}, "structure": {"cell": {"a": 5.255, "c": 12.409}, "sites": [["Zr", "6c", 0, 0, 0.3746], ["V", "9d", 0.5, 0, 0.5], ["Ru", "3a", 0, 0, 0]], "relaxed_in": "r²SCAN", "starting_structure": "a calculated one from the Alexandria database"}, "ground_state": {"method": "r²SCAN", "program": "our DFT code", "energy_above_hull_meV_per_atom": 0, "magnetic_order": "ferrimagnetic", "kind_of_order_is_decided_in_this_method": false}, "notes_on_the_results": {"notes": ["Within 1.5 eV of the Fermi level the density of states, per eV and atom and averaged over about 0.1 eV, is highest (1.96) at −0.75 eV. It stays above half of that from −1.63 to −0.03 eV, which reaches beyond those 1.5 eV. Within 1.5 eV of the Fermi level it is lowest (0.48) at +0.30 eV.", "The remaining notes are on the crystal's structure and ground state.", "The magnetic order is undecided, since the lowest states are too close to rank with confidence. DFT often gives a metal weak moments that the real one lacks, so this one's may not be real."]}, "run_times": {"this_property": ["Our DFT code, r²SCAN single point with density of states (6 atoms, 8×8×8 k-mesh, 15×15×15 k-mesh for the density of states, spin-polarised): 97 s on 16 vCPUs (Intel Xeon)."]}}